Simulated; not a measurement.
{"defect": "interstitial H", "place": "2.1 Å into the amorphous SiO₂ from interface 2, the first interface of SiO₂ with Hf₀.₅Zr₀.₅O₂", "stack": "Hf₀.₅Zr₀.₅O₂/SiO₂ on Si(001)", "series": ["interstitial H in a stack of Hf₀.₅Zr₀.₅O₂/SiO₂ on Si(001), by its depth at interface 2, the first interface of SiO₂ with Hf₀.₅Zr₀.₅O₂"], "model": "The clean cell has 289 atoms and is 10.9 × 10.9 Å in the plane. It repeats 16 Å of Si, 6 Å of amorphous SiO₂, 10 Å of amorphous Hf₀.₅Zr₀.₅O₂ and 6 Å of amorphous SiO₂, with no vacuum. The cell is a periodic stack of 16 Å of Si(001), at its own r²SCAN lattice in the plane, and 10 Å of amorphous Hf₀.₅Zr₀.₅O₂, of about 7.5 g/cm³, with 6 Å of amorphous SiO₂ between them on each side. The channel's two faces have 24 Si–O and 4 Si–H bonds, and 2 Si–Si between their own atoms. The film has just enough oxygen to close every shell. The learned potentials NEP89 and PET-MAD melted the film and cooled it over about 160 ps, with restraints that kept the faces' chosen bonds, the layers and a small dipole, and kept it from crystallising. It was chosen from several such quenches for a clean gap and a weak field in the channel, in r²SCAN, as HfO₂/SiO₂ on Si(001), whose elements were then changed. r²SCAN made and undid 12 defects in it, to let it settle, and relaxed its atoms and its period. A real interface has many local structures, and this is only one model.", "method": "Plane-wave PAW DFT in our DFT code, with waves that fade out about a cutoff of 510 eV and end at 561, the one k-point (¼, ¼, ¼) and 0.01 eV of Gaussian smearing. The meta-GGA r²SCAN and the screened hybrid HSE06 each relaxed all the atoms, at a fixed lattice. The learned potential PET-MAD, which knows no charge, relaxed 82 starts near this site and proposed 30 forms. Rough neutral single points, and then the relaxed states' orbitals, suggested which charges could be stable with the Fermi level between about -1.6 and 2.7 eV on HSE06's scale below. No charge past ±4 was tried, nor past ±2 in a cell that differs from the clean one only by an O atom or an added H. r²SCAN relaxed the likeliest forms, and some that were built by rule, with the charge +1, 0 or −1. In each charge that it held, it also relaxed any new form among the lowest two that another learned potential found from those forms and 32 or more distortions. That search had two rounds, whose starts and forms are counted together, repeats included. The second had more and other distortions, and handed up to twice as many forms to r²SCAN. HSE06 relaxed the lowest of them and further starts, with the charge +1 or −1. Each charge's lowest state was then solved again, in every functional, with a free spin and a search for lower electronic states. A charge counts only if it stays at the defect. Its periodic images are removed by this study's own solution of Komsa and Pasquarello's model, with a Gaussian charge and a fitted dipole between layers of calculated permittivity, lined up at the far atoms. As a check, HSE06 relaxed each state again in a cell of twice the area, without that search. A layer's band edges are calculated apart, in the same functional on a k-mesh, and lined up by the potential at its inner atoms. They are the bulk material's, and lack a thin layer's confinement, though a monolayer's are those of the lone sheet. A crystal's have r²SCAN's shift from spin–orbit coupling, which nothing else has, and a glass's lie in the tails of its bands. No energy has vibrations or temperature.", "known_errors": "Against 10 measured levels of dangling bonds at Si and SiC under SiO₂, HSE06 was 0.58 eV off on average (28% of the gap). That failed our check, as it did no better between like cases than predicting no change. On Si its +1/0 levels were on average 0.31 eV too low (28%), and its 0/−1 levels 0.13 eV too high (12%). On SiC those of a C adatom over a second-layer C, which may not be the measured centre, were 2.01 eV too high (62%). Against 46 measured levels of main-group defects in bulk crystals, placed in the middle of such stacks' channels, HSE06 gave a value for 43, and was 0.13 eV off on average (7% of the gap). That missed our marks, but beat predicting no change between like cases. Against 24 measured levels of transition metals placed likewise, HSE06 was 0.18 eV off on average (13% of the gap). That passed our check. Against 9 measured levels in insulators, which are less surely assigned, HSE06 gave a value for 7, and was 0.54 eV off on average (8% of the insulator's calculated gap), mostly too low. That missed our marks, but beat predicting no change between like cases. Against 36 measured valence offsets at insulators, HSE06 was 0.73 eV off on average (36% of their size), mostly too low. That missed our marks, but beat predicting no change between like cases. HSE06's isotropic hyperfine couplings were a median of 22% from 9 measured ones. That missed our marks, but beat predicting no change between like cases. This stack's HSE06 barrier for holes from Si into amorphous SiO₂, as a mean over its interfaces, is 0.60 eV (13%) under the median of 4 laboratories' measurements. This stack's HSE06 barrier for electrons from the valence edge of Si into amorphous SiO₂, as a mean over its interfaces, is 0.63 eV (15%) under the median of 2 laboratories' measurements. A 4×4 k-mesh moved r²SCAN's formation energies of seven defects by up to 0.03 eV (about 1%) in a stack on Si that is 12 Å wide, and a Si vacancy's by 0.18 eV (about 5%) in one of 11 Å. The search for forms had one round unless the method says two, and it can miss a lower one, above all in a glass. After one round, a harder search put some charge over 0.1 eV lower in r²SCAN in 18 of 70 random defects, by 0.55 eV on average (19% of those formation energies) and up to 1.3. After two, a third round did so in 8 of 50 others, by 0.47 eV on average (23% of those formation energies) and up to 1.0. A state with fewer than two unpaired electrons had our DFT code's light search for lower electronic states, and its standard one lowered none of 180 such states. In 139 defects, VASP's r²SCAN levels on the same structures differed by 0.02 eV on average (0.8% of the first layer's HSE06 gap).", "notes": ["In a cell of twice the area, charge +1 relaxed to other bonds, which is part of its change there.", "The defect may have further levels in its own layer's wider gap, since a charge whose orbital lies in the bands of Si can't be kept on it here."], "conventions": "Edges, levels and orbitals count from each functional's own valence edge of Si, where that layer comes nearest to the defect. A formation energy has the Fermi level there, and exchanges atoms with H₂ molecules. Atoms keep their numbers in the clean stack. The near atoms' places count from the defect's centre, with z across the layers. Each is at its periodic image nearest that, so a bond may cross the cell's edge. An IAO charge is an atom's charge in our DFT code's intrinsic atomic orbitals. A distortion includes any shift of whole layers against each other, which so small a cell can exaggerate.", "band_edges_eV": {"HSE06": {"Si": {"valence": 0.0, "conduction": 1.13}, "amorphous SiO₂": {"valence": -3.64, "conduction": 3.83}, "amorphous Hf₀.₅Zr₀.₅O₂": {"valence": -3.1, "conduction": 2.2}}, "HISS": {"Si": {"valence": 0.0, "conduction": 1.41}, "amorphous SiO₂": {"valence": -4.14, "conduction": 4.4}, "amorphous Hf₀.₅Zr₀.₅O₂": {"valence": -3.53, "conduction": 2.57}}, "TASK": {"Si": {"valence": 0.0, "conduction": 1.0}, "amorphous SiO₂": {"valence": -3.4, "conduction": 5.1}, "amorphous Hf₀.₅Zr₀.₅O₂": {"valence": -2.84, "conduction": 2.16}}, "r²SCAN": {"Si": {"valence": 0.0, "conduction": 0.76}, "amorphous SiO₂": {"valence": -3.04, "conduction": 3.32}, "amorphous Hf₀.₅Zr₀.₅O₂": {"valence": -2.63, "conduction": 1.59}}, "G₀W₀ from HSE06, in the bulk crystal, on HSE06's scale, with no like correction to the defect's levels": {"known_error": "G₀W₀'s edges aren't shown to be better than the hybrids'. It has no vertex terms or vibrations, its gap of Si is 1.41 eV, or 26% over the 1.12 measured at room temperature, and a start from r²SCAN made seven crystals' gaps 6 to 15% narrower.", "Si": {"valence": -0.55, "conduction": 0.86}}}, "lowest held charges as the Fermi level rises through the gap of Si": {"HSE06": ["+1", "−1"], "HISS": ["+1", "−1"], "TASK": ["−1"], "r²SCAN": ["−1"]}, "charge_transition_levels": [{"charges": "+1/−1", "eV": {"HSE06": 0.3, "HISS": 0.42, "TASK": -0.21, "r²SCAN": -0.01}, "against Si": {"in the gap": ["HSE06", "HISS"], "under the valence edge": ["TASK", "r²SCAN"]}, "in_HSE06": {"both_charges_can_be_the_lowest": true, "mass_weighted_distortion_angstrom_root_u": 12.1, "note": "The two charges differ in their bonds, so the distortion and any relaxation energy include that rebonding, which may have a barrier.", "from the edges of Si, eV": {"over_valence": 0.3, "under_conduction": 0.83}, "from the edges of amorphous SiO₂, eV": {"over_valence": 3.93, "under_conduction": 3.54}, "from the edges of amorphous Hf₀.₅Zr₀.₅O₂, eV": {"over_valence": 3.4, "under_conduction": 1.91}, "eV in a cell of twice the area": 0.29}}], "charge_states": [{"charge": "+1", "formation_energy_eV": {"HSE06": 0.1, "HISS": -0.03, "r²SCAN": 0.41}, "in_HSE06": {"net_spin_moment_mu_B": 0, "atoms": [{"atom": "H290", "bonds_angstrom": {"O190": 0.981}, "iao_charge": 0.39}, {"atom": "Zr136", "bonds_angstrom": {"O226": 1.975, "O124": 2.005, "O167": 2.029, "O288": 2.09, "O238": 2.125}, "iao_charge": 1.61, "iao_charge_in_the_clean_stack": 1.62}, {"atom": "O165", "bonds_angstrom": {"Zr148": 2.043, "Zr168": 2.159, "Zr274": 2.394}, "bond_angles_degrees": [102.7, 109.1, 113.9], "iao_charge": -0.82, "iao_charge_in_the_clean_stack": -0.82}], "new_bonds_angstrom": {"O165–Zr274": 2.39, "O190–H290": 0.98}, "broken_bonds_angstrom": {"Zr136–O165": 2.85}, "largest_move_of_a_host_atom_angstrom": {"within 5 Å": 0.33, "beyond": 0.55}, "included_correction_for_periodic_images_eV": -0.06, "near_atoms_angstrom": {"H290": [0.0, 0.0, 0.0], "O190": [-0.36, 0.29, 0.87], "O237": [0.9, -0.67, -1.35], "Si282": [-1.86, 1.01, 0.82], "Si251": [-0.39, -1.55, -1.91], "O221": [2.52, 0.46, 0.28], "Si217": [2.3, 0.25, -1.3], "Zr260": [1.78, 0.26, 2.03], "O220": [-1.79, -0.73, -1.94], "O169": [-2.35, 1.37, -0.67], "O289": [-0.71, -2.74, -0.9], "O129": [1.86, 1.69, -1.91], "O127": [-2.84, -0.06, 1.55], "O249": [1.13, 2.3, 2.09], "O259": [1.91, -1.8, 2.04], "O139": [-1.73, 2.42, 1.58], "Si160": [-2.95, 0.39, -1.82], "Zr274": [-3.51, -2.05, 6.12], "O238": [-4.33, 1.76, 6.65], "Zr168": [-1.63, 0.56, 7.98], "O165": [-3.09, -1.01, 8.24], "O288": [-2.92, 1.98, 9.0], "O124": [4.68, 2.61, 8.2], "O167": [5.07, -0.55, 8.48], "Zr136": [-4.84, 1.22, 8.64], "Zr148": [-2.45, -2.56, 9.39], "O226": [5.74, 0.74, 10.53]}}, "change of HSE06's formation energy in a cell of twice the area, eV": 0.02, "higher_forms_without_the_electronic_search": {"r²SCAN": [{"eV_higher": 0.28, "net_spin_moment_mu_B": 0, "new_bonds_angstrom": {"O130–Si282": 1.71, "O165–Zr274": 2.46, "O169–H290": 0.97}, "broken_bonds_angstrom": {"O169–Si282": 3.58}}, {"eV_higher": 0.7, "net_spin_moment_mu_B": 0, "new_bonds_angstrom": {"O99–H290": 0.97}}, {"eV_higher": 0.83, "net_spin_moment_mu_B": 0, "new_bonds_angstrom": {"O165–Zr274": 2.39, "O169–H290": 0.97}}, {"eV_higher": 1.03, "net_spin_moment_mu_B": 0, "new_bonds_angstrom": {"O242–H290": 0.98}}, {"eV_higher": 1.43, "net_spin_moment_mu_B": 0, "new_bonds_angstrom": {"H102–Si175": 1.62, "O242–H290": 0.96}, "broken_bonds_angstrom": {"Si175–O242": 3.36}}]}}, {"charge": "−1", "formation_energy_eV": {"HSE06": 0.69, "HISS": 0.81, "r²SCAN": 0.39}, "in_HSE06": {"net_spin_moment_mu_B": 0, "atoms": [{"atom": "H290", "bonds_angstrom": {"Hf140": 1.82}, "iao_charge": -0.28}, {"atom": "Hf140", "bonds_angstrom": {"H290": 1.82, "O201": 1.965, "O173": 2.019, "O252": 2.075, "O139": 2.154}, "iao_charge": 1.53, "iao_charge_in_the_clean_stack": 1.69}, {"atom": "O286", "bonds_angstrom": {"Zr208": 2.053, "Hf182": 2.054, "Hf239": 2.158}, "bond_angles_degrees": [99.4, 104.7, 106.4], "iao_charge": -0.75, "iao_charge_in_the_clean_stack": -0.75}], "new_bonds_angstrom": {"Hf140–H290": 1.82, "Hf239–O286": 2.16}, "broken_bonds_angstrom": {"Hf140–O286": 2.95}, "largest_move_of_a_host_atom_angstrom": {"within 5 Å": 0.64, "beyond": 0.3}, "localised_orbitals": [{"eV": -2.34, "spin": "both", "filling": 1.0, "share_on_the_near_atoms": 0.54, "largest_shares": {"H290": 0.39, "Hf140": 0.08}}], "included_correction_for_periodic_images_eV": -0.08, "near_atoms_angstrom": {"O190": [-0.3, 0.15, 1.28], "O237": [1.05, -0.77, -1.47], "Si282": [-1.75, 0.76, 0.97], "O169": [-2.08, 1.0, -0.59], "Si251": [-0.28, -1.6, -1.92], "Zr260": [1.6, 0.2, 1.95], "O221": [2.55, 0.45, 0.29], "Si217": [2.35, 0.21, -1.28], "O289": [-0.71, -2.68, -0.84], "O220": [-1.68, -0.84, -2.25], "O129": [1.92, 1.62, -1.97], "O139": [-1.82, 2.25, 1.61], "O127": [-2.89, -0.21, 1.61], "Si160": [-2.8, 0.26, -1.81], "O259": [1.92, -1.86, 2.02], "O249": [1.18, 2.3, 2.14], "H290": [-2.64, 3.62, -0.64], "O252": [-0.38, 4.2, 1.95], "Hf140": [-2.23, 4.28, 1.01], "O201": [-1.58, -4.94, 0.19], "Hf182": [-1.68, -3.32, 3.68], "O173": [-3.9, 4.06, 2.11], "O286": [-3.15, -4.47, 2.83], "Hf239": [-4.92, -3.25, 2.91], "Zr208": [-3.66, 4.99, 4.22]}}, "change of HSE06's formation energy in a cell of twice the area, eV": 0.0, "higher_forms_without_the_electronic_search": {"r²SCAN": [{"eV_higher": 1.4, "net_spin_moment_mu_B": 0, "new_bonds_angstrom": {"O190–Zr230": 2.21, "Si282–H290": 1.5}}, {"eV_higher": 1.73, "net_spin_moment_mu_B": 0, "new_bonds_angstrom": {"Si251–H290": 1.51}}, {"eV_higher": 1.98, "net_spin_moment_mu_B": 0, "new_bonds_angstrom": {"Si160–H290": 1.52}}, {"eV_higher": 2.03, "net_spin_moment_mu_B": 0, "new_bonds_angstrom": {"O121–Hf239": 2.61, "Si175–H290": 1.5}, "broken_bonds_angstrom": {"Hf239–O273": 2.89, "Hf239–O286": 3.14}}, {"eV_higher": 2.14, "net_spin_moment_mu_B": 0, "new_bonds_angstrom": {"O190–Zr230": 2.57, "Zr260–H290": 1.85}}]}}], "charges_tried_and_not_held": {"r²SCAN": {"0": "a hole lay in the stack's own filled states, wholly or in part"}}, "agreement_of_the_functionals": {"formation_energies_of_one_sign": "1 of 2"}, "levels_in_a_second_code_eV": {"about": "Single points in VASP 6.6.1, at 600 eV in r²SCAN and 450 eV in HSE06, on the same structures, in the lowest of the spins tried and with no test of where the charge lies, with the same correction, and lined up with our DFT code's band edges by the middle of the clean cell's gap.", "r²SCAN": {"+1/−1": 0.0}}, "run_times": ["r²SCAN relaxation in our DFT code, 24 runs (289 to 290 atoms): 146 to 1,905 s each on 16 vCPUs (AMD EPYC, AMD EPYC 9755, Intel Xeon, Intel Xeon 6975P-C).", "search of the defect's forms with the learned potential PET-MAD, 2 runs (290 atoms): 687 to 873 s each on 16 vCPUs (AMD EPYC).", "r²SCAN single point with a search for lower states in our DFT code, 3 runs (289 to 290 atoms): 189 to 433 s each on 32 vCPUs (AMD EPYC, Intel Xeon).", "r²SCAN rough single points on the proposed forms in our DFT code, 4 runs (290 atoms): 121 to 850 s each on 16 vCPUs (AMD EPYC, Intel Xeon).", "relaxations with a learned potential, and not DFT, 4 runs (290 atoms): 10 to 17 s each on one shared H100.", "HSE06 relaxation in our DFT code, 3 runs (289 to 290 atoms): 484 to 650 s each on 32 vCPUs (AMD EPYC, Intel Xeon).", "HSE06 single point with a search for lower states in our DFT code, 3 runs (289 to 290 atoms): 1,316 to 2,789 s each on 32 vCPUs (AMD EPYC, AMD EPYC 9755).", "HISS single point with a search for lower states in our DFT code, 3 runs (289 to 290 atoms): 1,552 to 2,011 s each on 32 vCPUs (AMD EPYC, Intel Xeon).", "TASK single point with a search for lower states in our DFT code, 3 runs (289 to 290 atoms): 173 to 402 s each on 32 vCPUs (AMD EPYC, Intel Xeon).", "HSE06 relaxation in our DFT code (578 atoms): 70 s on one H200.", "HSE06 relaxation in our DFT code, 2 runs (579 atoms): 63 to 118 s each on one H100."]}